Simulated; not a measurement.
{"formula": "Sr2Sn3", "space_group": "Immm", "property": "electric field gradients and quadrupole couplings", "method": {"name": "r²SCAN", "program": "dft", "known_error": "In our tests on 74 crystals, 83 quadrupole couplings of various elements lay typically 10% from the measured ones, and within 25% four times in five, though small ones can be far off."}, "notes": ["The gradients are for atoms at rest. Vzz is the tensor's principal value of largest size. A coupling is the size of eQVzz/h, for the isotope's tabulated quadrupole moment Q (Stone, IAEA, INDC(NDS)-0833, 2021). A site's number counts its element's sites in the structure's order.", "Spin–orbit coupling is left out, which can move the gradients at and beside Sn. In our tests it moved some heavy elements' by next to nothing, and Bi's in Bi₂Se₃ by over half."], "caution": "Some of these results are doubtful; see the notes after them.", "values": {"sites": {"Sr": {"Vzz_1e21_V_per_m2": -1.62, "asymmetry": 0.89, "Vzz_axis": "along c", "isotope": "87Sr", "quadrupole_coupling_size_MHz": 12.0, "highest_NQR_line_MHz": 1.86}, "Sn1": {"Vzz_1e21_V_per_m2": -17.4, "asymmetry": 0.48}, "Sn2": {"Vzz_1e21_V_per_m2": -22.6, "asymmetry": 0.39}}}, "structure": {"cell": {"a": 4.652, "b": 6.994, "c": 10.084}, "sites": [["Sr", "4i", 0, 0, 0.2825], ["Sn", "2b", 0, 0.5, 0.5], ["Sn", "4g", 0, 0.2888, 0]], "relaxed_in": "r²SCAN", "starting_structure": "a calculated one from the Alexandria database"}, "ground_state": {"method": "r²SCAN", "program": "dft", "energy_above_hull_meV_per_atom": 81, "magnetic_order": "none"}, "notes_on_the_results": {"notes": ["At Sn1 and Sn2, a coarser mesh of k-points may change the gradient by up to a quarter, or by 0.04 × 10²¹ V/m² where it is small.", "Where the asymmetry is near 1, Vzz's sign and axis say little.", "The remaining notes are on the crystal's structure and ground state.", "Another structure of this formula, one built by analogy in space group P4/mbm, lies 27 meV per atom below the crystal."]}, "run_times": {"this_property": ["r²SCAN single point with electric field gradients (5 atoms, 2,304 k-points): 16 s on 16 vCPUs (Intel Xeon).", "r²SCAN single point with electric field gradients (5 atoms, 1,215 k-points): 13 s on 4 vCPUs (AMD EPYC).", "Together these used 5.1 vCPU-minutes."]}}